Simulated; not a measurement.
{"material": "amorphous Si₄O₅N₂", "defect": "interstitial Co", "method": "These results are calculated by density functional theory, in the hybrid HSE06 unless a key names another functional. The film is modelled by 6 periodic cells, with no surface, which were chosen from 32 for a low energy, a wide gap and few dangling bonds. First learned NEP potentials quenched them from the melt at about 4 K/ps and a chosen density, with springs against gas molecules, and the learned PET-MAD-S 1.6 annealed those. r²SCAN then aged each by keeping whichever of over 100 local disturbances lowered it, and r²SCAN+rVV10 relaxed it to zero stress. Plain r²SCAN then relaxed its atoms once more. Each site is a random hollow of a cell. The film only relaxes about the defect, and isn't melted or annealed with it, so an impurity that was there during growth may be bonded otherwise. The search can move the defect by a bond or more, and to another place at each charge. Our plane-wave PAW DFT code relaxed each charge at fixed volume and spin, first in r²SCAN (500 eV) from distorted starts and from the neighbouring charges' structures, and then in HSE06 (450 eV) from the best of those, at the k-point (¼, ¼, ¼), with Γ too for the band edges. Spin–orbit coupling and zero-point motion are left out. Charged cells have Kumagai and Oba's correction, and vertical levels that of Gake et al., both in our own code, with the film's dielectric constants from perturbation theory in r²SCAN, at Γ in one to three of its cells.", "known_error": "In our tests, mostly on vacancies, H and main-group guests in oxides and nitrides, a site's thermodynamic level in HSE06 moved by 0.05 eV in VASP at the same structures (root mean square), by 0.2 in a cell four times as large, and by 0.2 with 60% more starts, which moved a mean of six sites by 0.1. Most hardly moved, and a few by 1 eV or more. Those starts moved HSE06's vertical levels by 0.4 eV, and formation energies in both HSE06 and r²SCAN by 0.2, apart from two sites in Si₃N₄. Where we compared them, HSE06's gaps of such cells lay from about 1.5 eV under measured ones (SiO₂ and AlN) to about 1 over (Nb₂O₅), so whether a level near an edge is in a real film's gap isn't settled.", "check_against_measurements": "We found no measured level of an identified defect in an amorphous nitride. In HSE06, eleven vertical levels in amorphous oxides were 0.9 eV from measured absorption, photoemission and detrapping energies (root mean square), which misses our bar of 0.6, though an absorption also has the attraction that these leave out. The error in a change was 1.2 eV, against 2.1 for predicting none. HSE06's thermodynamic levels in two silicate glasses failed against redox potentials in melts: under 80% of pairs were in order, and changes were worse than predicting none. A melt compensates each charge and these cells don't, and the errors follow the defect's charge, by about 1 eV for each unit.", "warnings": ["Some of these results are doubtful; see the notes after them."], "definitions": "A level is the Fermi level at which two relaxed charges are equal in energy, whatever barrier lies between them. A vertical level keeps the atoms of its first charge, and has no attraction between electron and hole. Each method's edges are its own highest filled and lowest empty levels of the same cell with nothing added. They can be tail states, and they and the film's own traps can lie on the miscoordinated atoms that a fast quench leaves. U is the level at which a charge gains an electron less that at which it loses one. It is given only at sites where every carrier is on or beside the defect, and the spin on the Co changes in both steps with no bond between anions made or broken, so its mean needn't be the difference of the mean levels. A carrier counts as spread if under about half of it lies in a sphere of 15 atoms' volume. So small a cell can't hold a shallow, hydrogen-like state. A state with no unpaired electron is spin-restricted. Each method has its own state of each charge, which is the lowest that it found, except that one with a spread carrier has to be 0.7 eV lower to count, and one with a carrier trapped elsewhere 0.5 eV. Charges that weren't tried can be lower, as the film itself can trap further carriers. A bond is any contact within 0.45 Å of the covalent radii's sum that no third atom bridges at over 80°. Formation energies have the Fermi level at the method's own valence edge, and exchange atoms with fcc Co. They leave out what the glass itself gained, where undoing the defect shows a gain. If the Co held all the change, its formal valence would be the charge. An atom's spin or share is that in its Voronoi cell.", "charges_tried": ["+2", "+1", "0"], "charges_left_out_as_too_large_for_the_cell": ["+4", "+3"], "site": "6 of 6", "place_angstrom": [6.07, 5.16, 6.27], "the_host_cells_atoms_by_number_of_bonds_in_r2scan": {"N": {"2": 1, "3": 19}, "O": {"2": 50}, "Si": {"3": 1, "4": 39}}, "structure_before_relaxing_made_from_the_r2scan_host": {"lattice_angstrom": [[11.639, 0.125, -0.219], [0.125, 11.409, -0.137], [-0.219, -0.137, 11.221]], "positions_angstrom": {"N1": [8.12, 10.41, 4.03], "N2": [9.36, 0.56, 6.52], "N3": [5.11, 6.68, 9.82], "N4": [4.92, 9.62, 1.82], "N5": [10.39, 4.58, 4.05], "N6": [7.69, 3.04, 0.42], "N7": [8.94, 5.2, 1.93], "N8": [-0.1, 7.8, 9.24], "N9": [3.77, 2.01, 8.81], "N10": [6.03, 2.82, 7.15], "N11": [2.62, 10.43, 1.35], "N12": [6.72, 1.04, 2.52], "N13": [0.15, 7.5, 0.45], "N14": [10.82, 1.34, 8.37], "N15": [5.14, 2.8, 1.83], "N16": [5.77, 8.65, 4.25], "N17": [9.09, 8.79, 10.3], "N18": [6.52, 9.17, 8.76], "N19": [7.24, 10.09, 6.27], "N20": [10.32, 3.21, 6.05], "O21": [1.63, 0.79, 9.92], "O22": [9.0, 10.52, 8.47], "O23": [10.14, 2.74, 1.54], "O24": [1.78, 6.83, 2.58], "O25": [3.99, 0.15, 11.02], "O26": [11.39, 1.98, 3.76], "O27": [6.8, 8.66, 0.02], "O28": [10.94, 6.97, 2.81], "O29": [6.47, 1.94, 9.36], "O30": [1.51, 8.33, 7.02], "O31": [6.81, 4.61, 9.1], "O32": [7.72, 3.83, 5.15], "O33": [6.71, 7.11, 2.31], "O34": [9.65, 4.24, 10.77], "O35": [1.25, 3.5, 5.06], "O36": [3.26, 4.7, 9.05], "O37": [4.26, 7.05, 2.67], "O38": [3.21, 3.71, 6.64], "O39": [8.88, 7.87, 1.41], "O40": [0.13, 2.66, 10.81], "O41": [3.54, 6.96, 7.78], "O42": [3.2, 2.75, 0.05], "O43": [8.24, 10.43, 1.23], "O44": [1.72, 5.82, 6.23], "O45": [9.09, 5.71, 6.29], "O46": [4.17, 9.08, 10.32], "O47": [1.31, 2.94, 8.44], "O48": [11.62, 4.85, 1.42], "O49": [5.34, 0.11, 7.84], "O50": [7.44, 6.06, 0.03], "O51": [4.67, 9.39, 6.62], "O52": [8.29, 7.85, 5.11], "O53": [3.16, 5.06, 4.18], "O54": [0.12, 10.09, -0.1], "O55": [5.31, 2.63, 4.48], "O56": [4.01, 0.62, 3.23], "O57": [0.45, 9.22, 2.4], "O58": [0.14, 0.42, 1.9], "O59": [3.25, 4.86, 1.61], "O60": [8.62, 7.87, 7.78], "O61": [3.39, 7.6, 5.29], "O62": [9.38, 0.69, 2.84], "O63": [10.71, 7.83, 6.32], "O64": [7.2, 1.27, 5.3], "O65": [5.22, 4.52, -0.13], "O66": [11.38, 10.12, 7.49], "O67": [0.38, 5.12, 10.25], "O68": [3.37, 9.87, 4.19], "O69": [2.34, 6.84, 10.17], "O70": [8.63, 2.96, 8.0], "Si71": [11.46, 4.39, -0.17], "Si72": [0.51, 1.89, 9.44], "Si73": [4.17, 3.78, 0.84], "Si74": [3.1, 5.95, 2.8], "Si75": [10.68, 1.49, 2.4], "Si76": [2.38, 4.53, 5.5], "Si77": [6.56, 2.73, 5.54], "Si78": [10.83, 8.68, 10.42], "Si79": [4.06, 10.2, 0.36], "Si80": [3.13, 1.33, 10.28], "Si81": [7.97, 6.51, 1.48], "Si82": [9.78, 2.12, 7.2], "Si83": [5.96, 10.03, 7.37], "Si84": [7.32, 9.12, 4.83], "Si85": [7.12, 3.17, 8.47], "Si86": [9.25, 4.4, 5.37], "Si87": [10.52, 5.41, 2.57], "Si88": [3.54, 6.28, 9.24], "Si89": [11.34, 3.29, 4.67], "Si90": [5.46, 8.11, 2.62], "Si91": [0.43, 7.6, 2.13], "Si92": [8.14, 11.36, 5.52], "Si93": [6.05, 5.34, 10.33], "Si94": [9.06, 3.79, 0.85], "Si95": [4.32, 8.9, 5.12], "Si96": [8.29, 9.09, 8.79], "Si97": [2.52, 7.18, 6.57], "Si98": [2.87, 3.36, 8.21], "Si99": [8.32, 9.03, 0.45], "Si100": [0.73, 6.69, 10.3], "Si101": [0.03, 8.41, 7.64], "Si102": [8.13, 11.3, 2.59], "Si103": [9.18, 7.32, 6.36], "Si104": [0.88, 10.41, 1.33], "Si105": [5.59, 8.34, 9.97], "Si106": [10.26, 11.23, 7.73], "Si107": [6.69, 2.3, 1.39], "Si108": [5.2, 1.7, 3.16], "Si109": [5.31, 1.65, 8.22], "Si110": [3.7, 10.49, 2.74], "Co111": [6.07, 5.16, 6.27]}}, "gap_in_hse06_ev": 5.7, "gap_in_r2scan_ev": 4.69, "levels": [{"charges": "+2/+1", "above_valence_edge_in_hse06_ev": 1.37, "below_conduction_edge_in_hse06_ev": 4.33, "above_valence_edge_in_r2scan_ev": 0.53}, {"charges": "+1/0", "above_valence_edge_in_hse06_ev": 4.08, "below_conduction_edge_in_hse06_ev": 1.62, "above_valence_edge_in_r2scan_ev": 3.17}], "vertical_levels": [{"from_charge": "+2", "to_charge": "+1", "above_valence_edge_in_hse06_ev": 2.28, "below_conduction_edge_in_hse06_ev": 3.42}, {"from_charge": "+1", "to_charge": "+2", "above_valence_edge_in_hse06_ev": 0.39, "below_conduction_edge_in_hse06_ev": 5.31}, {"from_charge": "0", "to_charge": "+1", "above_valence_edge_in_hse06_ev": 2.58, "below_conduction_edge_in_hse06_ev": 3.12}], "u_by_charge_in_hse06_ev": {"+1": 2.72}, "states_in_hse06": [{"charge": "+2", "unpaired_electrons": 3, "carriers": "on or beside the defect", "lowest_of_the_charges_tried_at_fermi_levels": "below 1.37 eV", "formation_energy_in_r2scan_ev": 0.27, "correction_included_in_hse06_ev": 1.75, "bonds_of_the_added_Co": "N at 2.07, O at 2.11, O at 2.17, O at 2.21, O at 2.25 Å", "atoms_with_most_spin": [{"atom": "Co111", "spin": 2.76}], "unpaired_electrons_tried_in_either_method": [1, 3], "starts": {"HSE06": 1, "r²SCAN": 12}, "largest_force_ev_per_angstrom": 0.02, "relaxed_positions_of_atoms_that_moved_over_0.15_angstrom": {"N10": [5.94, 2.98, 7.13], "O30": [1.64, 8.22, 7.24], "O31": [6.56, 4.62, 9.0], "O35": [1.23, 3.42, 5.2], "O36": [3.46, 4.64, 9.02], "O41": [3.71, 6.63, 7.63], "O64": [7.19, 1.29, 5.48], "O69": [2.29, 6.83, 10.02], "Co111": [4.96, 4.77, 7.47]}}, {"charge": "+1", "unpaired_electrons": 2, "carriers": "on or beside the defect", "lowest_of_the_charges_tried_at_fermi_levels": "above 1.37 eV and below 4.08 eV", "formation_energy_in_r2scan_ev": 0.79, "correction_included_in_hse06_ev": 0.52, "bonds_of_the_added_Co": "N at 2.10, O at 2.17, O at 2.28, O at 2.36 Å", "atoms_with_most_spin": [{"atom": "Co111", "spin": 1.94}], "unpaired_electrons_tried_in_either_method": [0, 2, 4], "starts": {"HSE06": 1, "r²SCAN": 15}, "largest_force_ev_per_angstrom": 0.021, "relaxed_positions_of_atoms_that_moved_over_0.15_angstrom": {"O30": [1.58, 8.24, 7.17], "O41": [3.65, 6.72, 7.65], "Co111": [4.92, 4.74, 7.39]}}, {"charge": "0", "unpaired_electrons": 3, "carriers": "on or beside the defect", "lowest_of_the_charges_tried_at_fermi_levels": "above 4.08 eV", "formation_energy_in_r2scan_ev": 3.97, "bonds_of_the_added_Co": "N at 2.15, O at 2.31, Si at 2.40 Å", "atoms_with_most_spin": [{"atom": "Co111", "spin": 2.68}], "other_minima": [{"uncorrected_energy_over_this_in_hse06_ev": 0.26, "unpaired_electrons": 1}], "unpaired_electrons_tried_in_either_method": [1, 3], "starts": {"HSE06": 2, "r²SCAN": 18}, "largest_force_ev_per_angstrom": 0.038, "relaxed_positions_of_atoms_that_moved_over_0.15_angstrom": {"O32": [7.84, 3.75, 5.03], "Co111": [5.33, 4.73, 6.44]}}], "notes_on_the_results": {"warnings": ["HSE06 often shares a hole between two O in silica, as at five of our six sites of Al there, where spin resonance finds it on one."]}}